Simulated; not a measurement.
{"title": "On MgF₂(110), one Mg atom takes 1 CH₃ in exchange for the surface's halide", "sort": "ligand exchange", "process": "A model of a step in thermal atomic layer etching. Materials and reagents are varied systematically, so this pair needn't be a known or workable etch.", "surface": "MgF₂(110). The reacting atom is one of the top Mg atoms, chosen for its low coordination. It starts with 5 F as neighbours, of which no F is terminal.", "notation": "Each energy is that of its equation's right side less the left, so it's negative where energy is released. What isn't in square brackets is a gas.", "series": [{"series": "On fluorides and fluorinated surfaces, a metal atom takes 1 CH₃ in exchange for the surface's halide", "what_changes": "the surface", "here": "MgF₂(110)"}, {"series": "On the (110) face of a rutile difluoride, a metal atom takes 1 CH₃ in exchange for the surface's halide", "what_changes": "the compound", "here": "MgF₂"}, {"series": "On MgF₂(110), one Mg atom takes 1 of an anionic ligand in exchange for the surface's halide", "what_changes": "the ligand", "here": "CH₃"}, {"series": "On MgF₂(110), one Mg atom takes one CH₃ after another", "what_changes": "their number", "here": 1}], "method": {"slab": "The slab was cut from the crystal, at r²SCAN+rVV10's lattice, as a stoichiometric and nonpolar one whose ending the learned potential PET-MAD chose. Both its sides were relaxed in r²SCAN+rVV10 before its lowest atoms were held. For this record DFT relaxed all but the 40 held atoms of the slab's 144 (Mg₄₈F₉₆), in a periodic cell of 13.02 by 13.78 Å at 62° (1.58 nm²) that is 30 Å high.", "dft": "Plane-wave PAW DFT in our DFT code, with a cutoff of 570 eV (around which the plane waves fade out), the Γ point alone, Gaussian smearing of 0.02 eV and a dipole correction. Each gas is one molecule in a box, at the same cutoff. Structures were converged on r²SCAN+rVV10's own forces, to 0.03 eV/Å unless a doubt says otherwise, by our optimiser, in which a learned potential only chooses the next point. Each energy is then a single point with a search for lower electronic states, magnetic ones included. The values in HSE06-D3(BJ), rev-vdW-DF2, RPBE and ωB97M-V are such single points on r²SCAN+rVV10's structures, and not those methods' own minima or saddles. RPBE has no dispersion term, so can put a state that dispersion binds, as it does a large adsorbed molecule, far too high.", "search": "Each changed surface was searched with the potential PET-MAD-S 1.6, learned from r²SCAN without spin, with D3(BJ) added, in 144 to 528 relaxations from random starts, short hot dynamics, ligands placed anew and hops of anions. Only forms in which every ligand is whole and bonded to the reacting atom, and no other metal atom has moved by over 1.6 Å, were counted. Those counts include a deeper search, from new starts and with more moves of anions, for the surface without its Mg atom and 2 F. The vacancy was also searched without the limit on moves. Molecules' shapes and spins were searched with the learned potential OrbMol-v2. DFT relaxed the lowest one or few of each, and its own lowest is given. A lower form may exist.", "crystal": "The bulk crystal is MgF₂ in the space group P4_2/mnm, relaxed in r²SCAN+rVV10, with a 5×5×7 mesh of k-points."}, "known_errors": ["This sort missed our check against the temperatures at which chlorosilanes and TiCl₄ begin to etch fluoride powders, which tests only an order. Over 17 cases, the energy of an atom's whole removal from one flat face in r²SCAN+rVV10 put 28 of 38 like pairs (74%) in the measured order, where the mark was 75% and chance gives 50%. Those cases rest on seven slabs, and no other ligand or sort of surface was tested.", "A search with twice the effort and another seed led DFT to a form of one of the changed surfaces over 0.1 eV lower in 11 of 46 repeated cases (by up to 1.33 eV). Those repeats were made without any deeper search. On halides, slabs with 1.5 to 2.1 times the atoms changed 12 cases' energies by 0.076 eV on average (2.1% of their mean size), and by at most 0.22. VASP, on the same structures and where it found the same total moments, changed 26 cases' energies by 0.035 eV on average (1.3% of their mean size), and by at most 0.18. A finer k-mesh changed 24 cases' energies by 0.007 eV on average (0.2% of their mean size), and by at most 0.08.", "With two or more ligands on the atom, one search alone can miss a far lower form. ", "Molecules and crystals passed our check of the changes between like cases, against measured or tabulated enthalpies, which include the vibrations that these energies lack. r²SCAN+rVV10's mean errors, with their shares of the enthalpies' mean size, were 0.17 eV (5%) for 19 sublimations of halides, 0.10 eV (9%) for 13 gaseous dimers and adducts, 0.31 eV (33%) for 9 gas reactions that each exchange two to four F for Cl (half of it from InF₃ alone) and 0.33 eV (35%) for 4 reactions that form gaseous acetylacetonates. In the first two groups its values mostly lie above the enthalpies. On r²SCAN+rVV10's structures the four shares were 4, 8, 50 and 52% in HSE06-D3(BJ); 11, 10, 39 and 46% in rev-vdW-DF2; 43, 42, 41 and 53% in RPBE; 4, 5, 35 and 24% in ωB97M-V.", "Energies are electronic ones, extrapolated to no smearing, with no zero-point, thermal or entropy terms and no spin–orbit coupling. They hold for this slab and coverage, and the slab's size wasn't varied for this case.", "These are differences between minima. No barrier was calculated, nor any decomposition of the ligands, and each gas is the one written molecule, though some would condense or form larger ones."], "values": [{"quantity": "energy to take up the last ligand from its acid", "definition": "[the starting surface] + CH₄ → [the surface with 1 CH₃ on its Mg atom and 1 F fewer] + HF", "eV": {"r²SCAN+rVV10": 3.58, "HSE06-D3(BJ)": 3.41, "rev-vdW-DF2": 3.47, "RPBE": 3.57, "ωB97M-V": 3.5}, "agreement": "The 4 methods with dispersion agree on the sign, and span 0.17 eV, or 5% of r²SCAN+rVV10's value. RPBE, without dispersion, has the same sign as r²SCAN+rVV10."}, {"quantity": "energy for the atom to leave with its ligands", "definition": "[the surface with 1 CH₃ on its Mg atom and 1 F fewer] → [the surface without its Mg atom and 2 F] + MgF(CH₃)", "eV": {"r²SCAN+rVV10": 4.69, "HSE06-D3(BJ)": 4.45, "rev-vdW-DF2": 3.91, "RPBE": 2.72, "ωB97M-V": 4.42}, "agreement": "The 4 methods with dispersion agree on the sign, and span 0.78 eV, or 17% of r²SCAN+rVV10's value. RPBE, without dispersion, has the same sign as r²SCAN+rVV10."}, {"quantity": "energy for the atom to leave as its plain halide", "definition": "[the starting surface] → [the surface without its Mg atom and 2 F] + MgF₂", "eV": {"r²SCAN+rVV10": 6.21, "HSE06-D3(BJ)": 5.95, "rev-vdW-DF2": 5.42, "RPBE": 4.37, "ωB97M-V": 5.95}, "agreement": "The 4 methods with dispersion agree on the sign, and span 0.79 eV, or 13% of r²SCAN+rVV10's value. RPBE, without dispersion, has the same sign as r²SCAN+rVV10."}, {"quantity": "energy of the whole removal from this site", "definition": "[the starting surface] + CH₄ → [the surface without its Mg atom and 2 F] + MgF(CH₃) + HF", "eV": {"r²SCAN+rVV10": 8.26, "HSE06-D3(BJ)": 7.86, "rev-vdW-DF2": 7.38, "RPBE": 6.3, "ωB97M-V": 7.91}, "agreement": "The 4 methods with dispersion agree on the sign, and span 0.88 eV, or 11% of r²SCAN+rVV10's value. RPBE, without dispersion, has the same sign as r²SCAN+rVV10."}, {"quantity": "energy of the vacancy's healing", "definition": "[the surface without its Mg atom and 2 F] → [the surface without its Mg atom and 2 F, with its other metal atoms free to change sites]", "eV": {"HSE06-D3(BJ)": -0.99, "rev-vdW-DF2": -1.0, "RPBE": -0.99, "ωB97M-V": -1.03}}, {"quantity": "energy of the whole removal from the bulk crystal", "definition": "[one Mg atom's share of the bulk crystal] + CH₄ → MgF(CH₃) + HF", "eV": {"r²SCAN+rVV10": 6.42, "HSE06-D3(BJ)": 6.15, "rev-vdW-DF2": 5.78, "RPBE": 4.96, "ωB97M-V": 6.14}, "agreement": "The 4 methods with dispersion agree on the sign, and span 0.64 eV, or 10% of r²SCAN+rVV10's value. RPBE, without dispersion, has the same sign as r²SCAN+rVV10."}, {"quantity": "energy to take up the last ligand from another reagent", "definition": "[the starting surface] + Al(CH₃)₃ → [the surface with 1 CH₃ on its Mg atom and 1 F fewer] + AlF(CH₃)₂", "eV": {"r²SCAN+rVV10": 1.4, "HSE06-D3(BJ)": 1.37, "rev-vdW-DF2": 1.37, "RPBE": 1.51, "ωB97M-V": 1.38}, "agreement": "The 4 methods with dispersion agree on the sign, and span 0.03 eV, or 2% of r²SCAN+rVV10's value. RPBE, without dispersion, has the same sign as r²SCAN+rVV10."}, {"quantity": "energy of the whole removal from this site by that reagent", "definition": "[the starting surface] + Al(CH₃)₃ → [the surface without its Mg atom and 2 F] + MgF(CH₃) + AlF(CH₃)₂", "eV": {"r²SCAN+rVV10": 6.09, "HSE06-D3(BJ)": 5.83, "rev-vdW-DF2": 5.28, "RPBE": 4.24, "ωB97M-V": 5.8}, "agreement": "The 4 methods with dispersion agree on the sign, and span 0.81 eV, or 13% of r²SCAN+rVV10's value. RPBE, without dispersion, has the same sign as r²SCAN+rVV10."}], "notes": ["In the search for the surface with 1 CH₃ on its Mg atom and 1 F fewer, DFT met a form 0.51 eV lower in which a ligand was no longer bonded to the reacting atom. That form was passed over, so the state may be metastable.", "The energies of leaving and removal are to the vacancy at the atom's own site. Adding the energy of healing gives them once its neighbours have moved."], "states": {"about": "All of these are r²SCAN+rVV10's, unless a key names another method. An atom's number is its place in the cell, and a bonded neighbour is any atom within about 1.3 times the sum of the covalent radii. A slab's gap and edges are those of the whole thin slab at its k-points, surface states and underside included, so they aren't the material's own. Where a molecule has no bound empty level, its LUMO is a state of its box. The dipole is the whole cell's, and is positive where its positive end is on top. Numbers differ from state to state. Positions are those of the reacting atom, its ligands and their bonded neighbours, or of the atoms around a vacancy, with the vacuum along +z.", "each": [{"state": "the starting surface", "formula": "Mg₄₈F₉₆", "bonded_neighbours_Å": {"Mg47": "F111 1.91, F96 1.96, F128 1.96, F121 1.96, F118 1.96"}, "bonds_that_tie_it_to_the_surface_Å": {"Mg47": [1.91, 1.96, 1.96, 1.96, 1.96]}, "bader_charges_e": {"Mg47": 1.8}, "gap_eV": {"r²SCAN+rVV10": 6.8, "HSE06-D3(BJ)": 8.13}, "band_edges_from_the_vacuum_eV": {"r²SCAN+rVV10": {"highest_filled": -9.19, "lowest_empty": -2.39}, "HSE06-D3(BJ)": {"highest_filled": -10.33, "lowest_empty": -2.2}}, "dipole_e_Å": 0.01, "positions_Å": "Mg47 3.25 3.04 13.72; F96 2.03 4.55 13.90; F111 3.25 3.04 11.81; F118 4.48 1.52 13.90; F121 4.49 4.55 13.90; F128 2.03 1.52 13.91"}, {"state": "the surface with 1 CH₃ on its Mg atom and 1 F fewer", "formula": "Mg₄₈CH₃F₉₅", "other_starts_relaxed_by_dft_lie_higher_by_eV": [0.0, 0.03], "bonded_neighbours_Å": {"Mg47": "F111 1.94, F121 1.96, F118 1.97, F96 2.01, H145 2.13, C144 2.25"}, "bonds_that_tie_it_to_the_surface_Å": {"Mg47": [1.94, 1.96, 1.97, 2.01]}, "ligands'_bonds_to_metal_atoms_Å": ["CH₃: C144–Mg46 2.26, C144–Mg47 2.25"], "rise_from_its_starting_place_Å": 0.04, "bader_charges_e": {"Mg47": 1.77, "C144": -0.75, "sum over the ligands": -0.8}, "gap_eV": {"r²SCAN+rVV10": 5.43, "HSE06-D3(BJ)": 6.24}, "band_edges_from_the_vacuum_eV": {"r²SCAN+rVV10": {"highest_filled": -7.75, "lowest_empty": -2.32}, "HSE06-D3(BJ)": {"highest_filled": -8.36, "lowest_empty": -2.13}}, "dipole_e_Å": 0.06, "positions_Å": "Mg46 3.34 0.03 13.76; Mg47 3.35 3.01 13.76; F96 2.06 4.53 13.95; F111 3.18 3.03 11.83; F118 4.61 1.51 13.51; F121 4.53 4.57 13.83; C144 2.44 1.53 15.20; H145 3.07 2.27 15.74; H146 1.47 1.67 15.66; H147 2.80 0.62 15.73"}, {"state": "CH₄", "formula": "CH₄", "bonded_neighbours_Å": {"H1": "C2 1.09"}, "bader_charges_e": {"H1": -0.01, "C2": 0.02}}, {"state": "HF", "formula": "HF", "bonded_neighbours_Å": {"H1": "F2 0.92"}, "bader_charges_e": {"H1": 0.72, "F2": -0.72}}, {"state": "the surface without its Mg atom and 2 F", "formula": "Mg₄₇F₉₄", "other_starts_relaxed_by_dft_lie_higher_by_eV": [0.09, 0.3], "bonded_neighbours_Å": {"F109": "Mg31 1.88, Mg29 1.89", "F94": "Mg47 1.87, Mg22 1.88", "F116": "Mg46 1.85, Mg34 1.88", "F125": "Mg20 1.86, Mg46 1.88", "Mg47": "F94 1.87, F131 1.89, F112 1.94, F97 2.03, F121 2.07", "Mg36": "F130 1.87, F131 1.88, F117 1.92, F119 2.04, F118 2.06", "Mg22": "F94 1.88, F127 1.89, F96 1.94, F126 1.98, F95 2.09", "Mg20": "F125 1.86, F133 1.90, F124 1.94, F126 1.99, F93 2.02"}, "gap_eV": {"r²SCAN+rVV10": 6.23, "HSE06-D3(BJ)": 7.53}, "dipole_e_Å": 0.28, "positions_Å": "Mg20 -0.02 1.34 13.72; Mg22 0.05 4.73 13.71; Mg36 6.48 4.38 13.76; Mg47 3.29 5.99 13.79; F94 1.91 4.73 13.98; F109 3.29 3.06 11.81; F116 4.62 1.34 13.96; F125 1.82 1.34 13.99"}, {"state": "MgF(CH₃)", "formula": "MgCH₃F", "bonded_neighbours_Å": {"Mg1": "F2 1.76, C3 2.07"}, "bader_charges_e": {"Mg1": 1.66, "F2": -0.9, "C3": -0.7}, "homo_lumo_gap_eV": {"r²SCAN+rVV10": 5.24, "HSE06-D3(BJ)": 5.74}, "positions_Å": "Mg1 7.93 8.56 7.43; F2 6.45 8.90 6.54; C3 9.66 8.16 8.48; H4 10.55 8.51 7.94; H5 9.67 8.66 9.45; H6 9.80 7.10 8.66"}, {"state": "MgF₂", "formula": "MgF₂", "bonded_neighbours_Å": {"Mg1": "F3 1.74, F2 1.74"}, "bader_charges_e": {"Mg1": 1.78, "F3": -0.89}}, {"state": "the surface without its Mg atom and 2 F, with its other metal atoms free to change sites", "formula": "Mg₄₇F₉₄", "bonded_neighbours_Å": {"Mg22": "F95 1.91, F110 1.92, F120 1.97, F117 1.98, F127 1.99", "F110": "Mg22 1.92, Mg29 1.98, Mg31 1.99", "F117": "Mg46 1.95, Mg22 1.98, Mg34 2.05", "F95": "Mg22 1.91, Mg47 1.91", "F127": "Mg46 1.99, Mg22 1.99, Mg20 2.01", "F120": "Mg22 1.97, Mg47 1.97, Mg36 1.98", "Mg20": "F94 1.87, F133 1.90, F126 1.96, F93 2.01, F127 2.01", "Mg24": "F97 1.87, F128 1.90, F100 1.96, F99 2.01, F98 2.01"}, "gap_eV": {"r²SCAN+rVV10": 6.66, "HSE06-D3(BJ)": 7.96}, "dipole_e_Å": 0.46}, {"state": "Al(CH₃)₃", "formula": "AlC₃H₉", "bonded_neighbours_Å": {"Al1": "C2 1.95, C10 1.95, C6 1.95"}, "bader_charges_e": {"Al1": 2.35, "C10": -0.75}}, {"state": "AlF(CH₃)₂", "formula": "AlC₂H₆F", "bonded_neighbours_Å": {"Al1": "F2 1.66, C3 1.94, C7 1.94"}, "bader_charges_e": {"Al1": 2.41, "F2": -0.89, "C7": -0.77}}]}, "run_times": ["r²SCAN+rVV10 relaxation in our DFT code, with the learned potential PET-MAD choosing the steps, 9 runs (141 to 147 atoms): 34 to 195 s each on 16 vCPUs (AMD EPYC).", "r²SCAN+rVV10 single point in our DFT code, with a search for lower electronic states, 9 runs (141 to 147 atoms): 56 to 133 s each on 16 vCPUs (AMD EPYC).", "search for low forms with the learned potential PET-MAD and D3(BJ), 5 runs (141 to 147 atoms): 1,009 to 3,923 s each on 16 vCPUs (AMD EPYC, Intel Xeon).", "search for low forms with the learned potential PET-MAD and D3(BJ) (144 atoms): 3,133 s on 32 vCPUs (AMD EPYC).", "rev-vdW-DF2 single point in our DFT code, with a search for lower electronic states, 4 runs (141 to 147 atoms): 37 to 110 s each on 16 vCPUs (AMD EPYC, Intel Xeon).", "RPBE single point in our DFT code, with a search for lower electronic states, 4 runs (141 to 147 atoms): 31 to 68 s each on 16 vCPUs (AMD EPYC, Intel Xeon).", "HSE06-D3(BJ) single point in our DFT code, with a search for lower electronic states (144 atoms): 17 s on one H100.", "ωB97M-V single point in our DFT code, with a search for lower electronic states, 4 runs (141 to 147 atoms): 32 to 35 s each on one H200.", "HSE06-D3(BJ) single point in our DFT code, with a search for lower electronic states, 3 runs (141 to 147 atoms): 14 to 17 s each on one H200.", "search for a molecule's low forms with the learned potential OrbMol-v2, 6 runs (2 to 13 atoms): 12 to 19 s each on 8 vCPUs (AMD EPYC, Intel Xeon).", "r²SCAN+rVV10 relaxation of a molecule in our DFT code, with the learned potential OrbMol-v2 choosing the steps, 6 runs (2 to 13 atoms): 12 to 37 s each on 16 vCPUs (AMD EPYC).", "r²SCAN+rVV10 single point of a molecule in our DFT code, with a search for lower electronic states, 6 runs (2 to 13 atoms): 31 to 60 s each on 8 vCPUs (AMD EPYC).", "rev-vdW-DF2 single point of a molecule in our DFT code, with a search for lower electronic states, 6 runs (2 to 13 atoms): 17 to 50 s each on 8 vCPUs (AMD EPYC).", "RPBE single point of a molecule in our DFT code, with a search for lower electronic states, 6 runs (2 to 13 atoms): 9 to 29 s each on 8 vCPUs (AMD EPYC).", "HSE06-D3(BJ) single point of a molecule in our DFT code, with a search for lower electronic states, 6 runs (2 to 13 atoms): 19 to 55 s each on 8 vCPUs (AMD EPYC).", "ωB97M-V single point of a molecule in our DFT code, with a search for lower electronic states, 3 runs (2 to 5 atoms): 62 to 72 s each on 8 vCPUs (AMD EPYC).", "a run of our DFT code that needed more memory, 3 runs (6 to 13 atoms): 31 to 85 s each on 8 vCPUs (AMD EPYC).", "ωB97M-V single point of a molecule in our DFT code, with a search for lower electronic states, 3 runs (6 to 13 atoms): 19 to 22 s each on one H200.", "r²SCAN+rVV10 single point of the bulk crystal in our DFT code, with a search for lower electronic states (6 atoms): 4 s on 16 vCPUs (AMD EPYC).", "rev-vdW-DF2 single point of the bulk crystal in our DFT code, with a search for lower electronic states (6 atoms): 4 s on 16 vCPUs (AMD EPYC).", "RPBE single point of the bulk crystal in our DFT code, with a search for lower electronic states (6 atoms): 3 s on 16 vCPUs (AMD EPYC).", "HSE06-D3(BJ) single point of the bulk crystal in our DFT code, with a search for lower electronic states (6 atoms): 53 s on 16 vCPUs (AMD EPYC).", "ωB97M-V single point of the bulk crystal in our DFT code, with a search for lower electronic states (6 atoms): 18 s on one H200."]}